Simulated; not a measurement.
{"formula": "Sc2Ni3Si", "space_group": "R-3m", "property": "Bader charges", "method": {"name": "r²SCAN, with Bader's analysis of the density", "program": "our DFT code", "known_error": "In our tests on over 100 crystals, our DFT code's and VASP's mean charges of an element differed by 0.01 e in the median, and by about 0.3 e at most, in perchlorates, where our DFT code's match a calculation with all the electrons."}, "notes": ["A Bader charge is not an oxidation state: in a salt it's usually smaller, and in an alloy it also counts how the atoms share the space.", "Our own script averages the atoms' charges, and gives any maximum of the density on a bond between two like atoms of a non-metal or metalloid to those atoms.", "Electrons between the atoms, as in an electride, count as an atom's unless the density has a maximum there."], "caution": "The crystal's structure or ground state is in some doubt; see the notes after the results.", "structure": {"cell": {"a": 4.957, "c": 11.525}, "sites": [["Sc", "6c", 0, 0, 0.3752], ["Ni", "9d", 0.5, 0, 0.5], ["Si", "3a", 0, 0, 0]], "relaxed_in": "r²SCAN", "starting_structure": "a calculated one from the Alexandria database"}, "values": {"mean_charges_e": {"Sc": 1.51, "Ni": -0.85, "Si": -0.47}, "mean_basin_volumes_Å3": {"Sc": 10.5, "Ni": 15.0, "Si": 15.7}}, "ground_state": {"method": "r²SCAN", "program": "our DFT code", "energy_above_hull_meV_per_atom": 23, "magnetic_order": "none"}, "notes_on_the_results": {"notes": ["The remaining notes are on the crystal's structure and ground state.", "The crystal lies 23 meV per atom above another structure of this formula, one built by analogy with a form of Sc₂Fe₃Si, in space group P6_3/mmc."]}, "run_times": {"this_property": ["Our DFT code, r²SCAN single point with Bader charges (6 atoms, 11×11×11 k-mesh): 20 s on 4 vCPUs (Intel Xeon)."]}}